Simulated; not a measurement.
{"formula": "Y2ZnTe4", "space_group": "Pnma", "property": "refractive index and optical absorption", "method": {"name": "r²SCAN with spin–orbit coupling, by independent particles, with the shift that would give HSE06's gap without the coupling, and without excitons, local fields or phonons", "program": "dft", "known_error": "In our tests it missed 15 measured gaps of compounds of Tl, Pb or Bi by 0.4 eV on average, mostly too low, and eight refractive indices were 4% too high."}, "notes": ["Each transition is smeared by 0.1 eV, which limits how well an onset is placed.", "The onsets share the error of HSE06's gap. In our tests on 150 semiconductors to which it gave 1 to 4 eV, HSE06 missed the measured gap by 0.3 eV on average, and was up to about 1 eV too narrow in ionic ones.", "The remaining notes are on the crystal's structure and ground state.", "The gap in r²SCAN+rVV10 is typically 20 to 30% too narrow, by our tests.", "With spin–orbit coupling a gap in r²SCAN+rVV10 is usually too narrow, so it needn't be nearer the real one than the gap without."], "caution": "Some of these results are doubtful; see the notes after them.", "structure": {"cell": {"a": 15.11, "b": 8.724, "c": 7.086}, "sites": [["Y", "4a", 0, 0, 0], ["Y", "4c", 0.2437, 0.25, 0.5037], ["Zn", "4c", 0.4124, 0.25, 0.8951], ["Te", "4c", 0.0762, 0.25, 0.7449], ["Te", "4c", 0.4116, 0.25, 0.2636], ["Te", "8d", 0.1674, 0.5051, 0.2475]], "relaxed_in": "r²SCAN+rVV10", "starting_structure": "a guess, made by putting other elements into another crystal's structure, and relaxing or resizing it with learned potentials"}, "values": {"refractive_index_at_long_wavelengths": 2.8, "electronic_permittivity": 7.83, "refractive_index_at_589_nm": 3.34, "refractive_index_at_589_nm_by_polarisation": {"along a": 3.31, "along b": 3.38, "along c": 3.31}, "birefringence_at_long_wavelengths": 0.009, "birefringence_at_589_nm": 0.07, "abbe_number": null, "onset_of_direct_absorption_at_1_per_μm_eV": 2.07, "onset_above_band_gap_eV": 0.69, "onset_of_direct_absorption_at_10_per_μm_eV": 2.5, "direct_absorption_at_589_nm_per_μm": 1.2, "efficiency_of_an_ideal_solar_cell_0.5_μm_thick_by_direct_absorption_percent": 15.4}, "ground_state": {"method": "r²SCAN+rVV10", "program": "dft", "energy_above_hull_meV_per_atom": 40, "magnetic_order": "none"}, "notes_on_the_results": {"notes": ["Every transition is moved up by 0.36 eV, which without the coupling would make the least direct gap 1.67 eV, as in HSE06. The coupling narrows r²SCAN's least direct gap by 0.29 eV, to 1.02 eV, which the shift makes 1.38 eV. It narrows r²SCAN's band gap by 0.29 eV, and the same change turns the 1.67 eV in HSE06 into 1.38 eV.", "Direct absorption that is under 1 per μm, but can still matter in a thick piece, begins at the least direct gap of 1.38 eV. The absorption at 589 nm is rough: near that height above the edge, a sum on this k-mesh without the coupling is up to 80% off the converged absorption. The absorption that is given below without the coupling is the converged one.", "Some polarisation reaches 1 per μm at 2.01 eV, and at 2.17 eV all of them do, a spread of 0.16 eV. By axis, it is first reached at 2.17 eV along a, 2.07 eV along b and 2.01 eV along c.", "Up to 8 eV, the mean ε₂, smoothed by 0.1 eV, has peaks of 11 at 3.4 eV and 8.8 at 5.6 eV.", "Light of 589 nm lies above the direct gap, so the index there is the real part of a complex one, which we haven't tested and which can change fast with the wavelength. The mean index rises by 0.5608 from 656 to 486 nm, for an Abbe number of 4.2, which doesn't count, since the crystal absorbs at or near those wavelengths.", "Sunlight (AM1.5G) offers 33.7 mA/cm² above the band gap of 1.38 eV, of which a film 500 nm thick on a mirror, with no reflection at its front, absorbs 15.8. With only the radiative loss of a perfect absorber with that gap, a film's efficiency would be 15.4%.", "Without the coupling, by the same functional and shift, absorption would reach 1 per μm at 2.21 eV, which is 0.54 eV above its band gap of 1.67 eV; the spread between polarisations would be 0.13 eV; at 589 nm the absorption would be 0.40 per μm and the index 3.26; a film's efficiency would be 14.9%.", "The remaining notes are on the crystal's structure and ground state.", "The ground state's band edges weren't searched for again with spin–orbit coupling, so its gap with that may be too wide."]}, "run_times": {"this_property": ["r²SCAN single point (28 atoms, 12 k-points): 28 s on 4 vCPUs (Intel Xeon).", "r²SCAN single point (28 atoms, 48 k-points): 27 s on 16 vCPUs (Intel Xeon).", "r²SCAN single point with band energies (28 atoms, 12 k-points, bands at 50 k-points): 28 s on 16 vCPUs (Intel Xeon).", "r²SCAN single point with band energies (28 atoms, 12 k-points, bands at 5 k-points): 26 s on 4 vCPUs (Intel Xeon).", "HSE06 single point with band energies (28 atoms, 8 k-points, bands at 3 k-points): 45 s on 32 vCPUs (Intel Xeon).", "r²SCAN+SOC single point with band energies (28 atoms, 12 k-points, with a search for the band edges over many further k-points): 89 s on 16 vCPUs (Intel Xeon).", "r²SCAN+SOC single point with independent-particle optics (28 atoms, 32 k-points, 256-point k-mesh for the optics, 792 bands): 18 min on 16 vCPUs (Intel Xeon).", "r²SCAN single point with independent-particle optics (28 atoms, 32 k-points, 256-point k-mesh for the optics, 396 bands): 4.3 min on 16 vCPUs (Intel Xeon).", "r²SCAN single point with independent-particle optics (28 atoms, 16 k-points, 396 bands, k·p interpolation between the k-points): 6.7 min on 4 vCPUs (Intel Xeon).", "Together these used 7.5 vCPU-hours."]}}